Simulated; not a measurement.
{"case": "Pb in place of Ge or Si at the interface of Si₀.₇₅Ge₀.₂₅ on Si(001)", "method": "The results below are calculated by density functional theory, and not measured. Each follows the name of its functional. The learned potential PET-MAD relaxed 172 starting structures. From its lowest and displacements of the best, r²SCAN in our DFT code (PAW, 500 eV, Gaussian smearing of 0.1 eV) relaxed 23 to 0.02 eV/Å on a shifted 3×3 k-mesh, and gave the listed sites' values on 7×7. The cell keeps the clean superlattice's size. HSE06, also in our DFT code, ran on the whole cell at r²SCAN's structures. Its value is its difference from r²SCAN on 3×3, added to r²SCAN's. Taking that on 2×2 instead moves the energies and shifts that are given by up to 0.01 eV. Band edges are the bulk crystal's in the same functional, placed in the cell by the potential at its atoms. For the lower density, only each region's lowest site, and any undistorted rival of a distorted one, were relaxed again by r²SCAN in a wider cell, with spin where they had it and values on 4×4. The meshes leave a change of under about 0.03 eV between the densities unresolved. A site has spin only where a moment is given. Nothing has spin–orbit coupling.", "check_against_measurements": "Eight partition energies, of B, P and As between Si or Ge and SiGe and of Be and Zn at junctions on GaAs and InP, were compared with values worked out from measured concentrations, after scaling to the measured alloy where that differed. r²SCAN had the preferred side right in all eight and missed them by 0.05 eV (root mean square), and HSE06 by 0.07 eV, against 0.12 eV for guessing no preference. Arsenic was tested only against Ge, and the values on Si are means over two ordered alloys, of which that with 25% Ge gave P no preference. No measurement tested the segregation energies to the interface itself, the shifts, the offsets, any interstitial, any other dopant or host, or any other sort of junction.", "numerical_checks": "In 13 cases at such junctions, r²SCAN single points in VASP came within 0.02 eV of our DFT code's for one segregation energy each and any shift, and a finer k-mesh moved those by up to 0.02 eV. A longer search found no lower site for that energy. In eight more, with Li, Na, Cu, Br, Tl, Pb, Sc and Cd, r²SCAN in VASP came within 0.03 eV.", "limits": "This is one ordered interface at 0 K, with one dopant atom in each cell. It has no steps, dislocations, vacancies, clusters or second phases, which can dominate a real sample, and nothing tests whether so much of the dopant would dissolve.", "interface": "Calculated figures here are r²SCAN's, unless another method is named. The cell is a coherent (001) superlattice of 27 Å of Si and 28 Å of Si₀.₇₅Ge₀.₂₅, in the diamond structure, at r²SCAN's lattice constant of Si (a = 5.444 Å). The Si₀.₇₅Ge₀.₂₅ is compressed by 0.9% in the plane. The Si₀.₇₅Ge₀.₂₅ is an ordered stand-in for the random alloy, in which every atom has one Ge and three Si neighbours. Its planes come in pairs, alternately of pure Si and half Ge, and it ends at both faces in one plane of pure Si. The atoms and the period were relaxed in r²SCAN from the ideal lattice's sites. No intermixed or stepped interface was tried, and there are no dislocations.", "definitions": "The segregation energy is that of the cell with Pb on the lowest site found at the interface, less that with it on the lowest found in one side's interior, both in place of Ge or Si. It is negative where the dopant prefers the interface, which reaches from about 3.6 Å under the boundary to 2.8 Å over it. The boundary is the height at which Si, below, meets Si₀.₇₅Ge₀.₂₅. The energies in sites count from that lowest site at the interface. Every cell is neutral and has one dopant, so in an interior too the dopants form a sheet. Its carriers can pass to the other side, 1 to 2 nm away, so that reference isn't a bulk crystal's at a set Fermi level. The shift is the rise that the dopant gives to the bands of Si₀.₇₅Ge₀.₂₅ against those of Si, from the electrostatic potential at each side's deep atoms, followed along its slope to the boundary. Only one of the cell's two interfaces is doped. An offset is the edge of Si₀.₇₅Ge₀.₂₅ less that of Si. Pb was also tried as an interstitial, with DFT only where the potential put that near the lowest. Sites that replace different atoms are compared at the chemical potentials that the crystals Si and Si₃Ge set.", "warnings": ["The alloy is one ordered arrangement. In r²SCAN two such alloys on Si departed from a steady trend with Ge by about 0.1 eV in the conduction offset and 0.06 eV in donors' energies, so smaller values needn't have a random alloy's sign."], "dopant_density_in_1e14_per_cm2": 1.69, "segregation_energy_eV": {"from the interior of Si": {"r2SCAN": -0.03, "HSE06": -0.03}, "from the interior of Si₀.₇₅Ge₀.₂₅": {"r2SCAN": -0.01, "HSE06": -0.01}}, "band_offset_shift_eV": {"r2SCAN": 0.0, "HSE06": 0.0}, "lowest_site_at_the_interface": {"relaxed_in": "r2SCAN", "place": "the second atomic layer of Si", "sort": "in place of Si", "height_over_the_boundary_A": -2.0, "neighbours": "4 Si at 2.57 Å", "replaces_atom": 75}, "partition_energy_eV": {"inside Si₀.₇₅Ge₀.₂₅ less inside Si": {"r2SCAN": -0.02, "HSE06": -0.02}}, "band_offsets_eV": {"r2SCAN": {"clean": {"valence": 0.17, "conduction": -0.06}, "doped": {"valence": 0.17, "conduction": -0.06}}, "HSE06": {"clean": {"valence": 0.2, "conduction": -0.05}, "doped": {"valence": 0.2, "conduction": -0.05}}}, "at_a_lower_density_in_r2SCAN": {"dopant_density_in_1e14_per_cm2": 0.84, "segregation_energy_eV": {"from the interior of Si": -0.03, "from the interior of Si₀.₇₅Ge₀.₂₅": -0.01}, "band_offset_shift_eV": 0.0, "neighbours_at_the_interface": "4 Si at 2.58 Å"}, "sites": [{"relaxed_in": "r2SCAN", "place": "the interior of Si", "sort": "in place of Si", "height_over_the_boundary_A": -14.3, "neighbours": "4 Si at 2.56 to 2.57 Å", "replaces_atom": 37, "counts_as_the_interface": false, "energy_eV": {"r2SCAN": 0.03, "HSE06": 0.03}}, {"relaxed_in": "r2SCAN", "place": "the sixth atomic layer of Si", "sort": "in place of Si", "height_over_the_boundary_A": -7.5, "neighbours": "4 Si at 2.56 to 2.57 Å", "replaces_atom": 57, "counts_as_the_interface": false, "energy_eV": {"r2SCAN": 0.03}}, {"relaxed_in": "r2SCAN", "place": "the third atomic layer of Si", "sort": "in place of Si", "height_over_the_boundary_A": -3.4, "neighbours": "4 Si at 2.57 Å", "replaces_atom": 71, "counts_as_the_interface": true, "energy_eV": {"r2SCAN": 0.0, "HSE06": 0.0}, "band_offset_shift_eV": {"r2SCAN": 0.0, "HSE06": 0.0}}, {"relaxed_in": "r2SCAN", "place": "the second atomic layer of Si", "sort": "in place of Si", "height_over_the_boundary_A": -2.0, "neighbours": "4 Si at 2.57 Å", "replaces_atom": 75, "counts_as_the_interface": true, "energy_eV": {"r2SCAN": 0.0, "HSE06": 0.0}, "band_offset_shift_eV": {"r2SCAN": 0.0, "HSE06": 0.0}}, {"relaxed_in": "r2SCAN", "place": "the first atomic layer of Si", "sort": "in place of Si", "height_over_the_boundary_A": -0.7, "neighbours": "4 Si at 2.56 to 2.57 Å", "replaces_atom": 77, "counts_as_the_interface": true, "energy_eV": {"r2SCAN": 0.04}, "band_offset_shift_eV": {"r2SCAN": -0.01}}, {"relaxed_in": "r2SCAN", "place": "the first atomic layer of Si₀.₇₅Ge₀.₂₅", "sort": "in place of Si", "height_over_the_boundary_A": 0.7, "neighbours": "3 Si at 2.56 Å and 1 Ge at 2.60 Å", "replaces_atom": 81, "counts_as_the_interface": true, "energy_eV": {"r2SCAN": 0.01}, "band_offset_shift_eV": {"r2SCAN": -0.01}}, {"relaxed_in": "r2SCAN", "place": "the second atomic layer of Si₀.₇₅Ge₀.₂₅", "sort": "in place of Ge", "height_over_the_boundary_A": 2.0, "neighbours": "3 Si at 2.56 Å and 1 Ge at 2.60 Å", "replaces_atom": 85, "counts_as_the_interface": true, "energy_eV": {"r2SCAN": 0.01}, "band_offset_shift_eV": {"r2SCAN": 0.0}}, {"relaxed_in": "r2SCAN", "place": "the interior of Si₀.₇₅Ge₀.₂₅", "sort": "in place of Si", "height_over_the_boundary_A": 11.7, "neighbours": "3 Si at 2.56 Å and 1 Ge at 2.60 Å", "replaces_atom": 113, "counts_as_the_interface": false, "energy_eV": {"r2SCAN": 0.02}}, {"relaxed_in": "r2SCAN", "place": "the interior of Si₀.₇₅Ge₀.₂₅", "sort": "in place of Si", "height_over_the_boundary_A": 13.1, "neighbours": "3 Si at 2.56 Å and 1 Ge at 2.60 Å", "replaces_atom": 119, "counts_as_the_interface": false, "energy_eV": {"r2SCAN": 0.01, "HSE06": 0.01}}], "change_in_an_electrons_potential_energy": {"about": "In r²SCAN, with the dopant on that lowest site: the median over the other atoms in slices of 4 Å, against the deep atoms of Si.", "height_over_the_boundary_A": [-26, -22, -18, -14, -10, -6, -2, 2, 6, 10, 15, 18, 21, 26], "eV": [0.0, 0.0, 0.0, 0.0, 0.0, -0.02, 0.01, -0.03, 0.0, 0.0, 0.0, 0.0, 0.0, 0.0]}, "structures": {"about": "Cartesian positions in Å, both relaxed in r²SCAN. The doped one has the lowest site at the interface, and began from PET-MAD's relaxed structure. Atoms count from 1.", "cell": [[7.6995, 0.0, 0.0], [0.0, 7.6995, 0.0], [0.0, 0.0, 54.8742]], "boundary_z": 27.24, "clean": ["Si 3.846 1.933 0.700", "Si -0.004 5.783 0.701", "Si 3.846 5.768 0.700", "Si -0.004 1.918 0.701", "Si 0.004 0.001 2.069", "Si 3.854 3.850 2.068", "Si 3.840 0.001 2.056", "Si -0.010 3.850 2.056", "Si 1.925 0.001 3.429", "Si 5.775 3.850 3.429", "Si 5.769 0.001 3.417", "Si 1.920 3.850 3.417", "Si 1.923 1.928 4.784", "Si 5.772 5.778 4.784", "Si 1.923 5.772 4.784", "Si 5.773 1.923 4.784", "Si 3.848 1.926 6.145", "Si -0.002 5.776 6.145", "Si 3.848 5.774 6.145", "Si -0.002 1.924 6.145", "Si -0.001 0.000 7.507", "Si 3.849 3.850 7.507", "Si 3.847 0.000 7.505", "Si -0.003 3.850 7.505", "Si 1.924 0.000 8.868", "Si 5.773 3.850 8.868", "Si 5.773 0.000 8.866", "Si 1.923 3.850 8.866", "Si 1.923 1.925 10.228", "Si 5.774 5.775 10.228", "Si 1.924 5.774 10.228", "Si 5.773 1.925 10.228", "Si 3.849 1.925 11.589", "Si -0.001 5.775 11.589", "Si 3.849 5.774 11.589", "Si -0.001 1.925 11.589", "Si -0.001 0.000 12.950", "Si 3.849 3.850 12.950", "Si 3.849 0.000 12.950", "Si -0.001 3.850 12.950", "Si 1.924 0.000 14.311", "Si 5.774 3.850 14.311", "Si 5.774 0.000 14.311", "Si 1.924 3.850 14.311", "Si 1.925 1.925 15.672", "Si 5.774 5.775 15.672", "Si 1.924 5.775 15.672", "Si 5.774 1.925 15.671", "Si 3.850 1.925 17.033", "Si 0.000 5.774 17.033", "Si 3.849 5.775 17.033", "Si 0.000 1.926 17.032", "Si 0.000 0.000 18.393", "Si 3.849 3.850 18.392", "Si 3.850 0.000 18.395", "Si 0.001 3.850 18.394", "Si 1.924 0.001 19.754", "Si 5.774 3.850 19.753", "Si 5.776 0.000 19.755", "Si 1.926 3.850 19.755", "Si 1.926 1.924 21.116", "Si 5.776 5.774 21.115", "Si 1.926 5.776 21.115", "Si 5.775 1.927 21.115", "Si 3.851 1.923 22.476", "Si 0.001 5.772 22.476", "Si 3.851 5.778 22.476", "Si 0.001 1.928 22.476", "Si -0.001 0.001 23.831", "Si 3.849 3.851 23.831", "Si 3.854 0.001 23.844", "Si 0.005 3.851 23.844", "Si 1.919 0.001 25.192", "Si 5.769 3.850 25.192", "Si 5.784 0.001 25.205", "Si 1.934 3.850 25.205", "Si 1.928 1.918 26.560", "Si 5.777 5.768 26.560", "Si 1.928 5.782 26.560", "Si 5.777 1.933 26.560", "Si 3.853 1.898 27.918", "Si 0.003 5.748 27.918", "Si 3.853 5.802 27.918", "Si 0.003 1.952 27.918", "Ge -0.027 0.001 29.292", "Ge 3.822 3.850 29.292", "Si 3.879 0.001 29.307", "Si 0.029 3.850 29.307", "Ge 1.944 0.000 30.704", "Ge 5.794 3.849 30.704", "Si 5.760 0.000 30.717", "Si 1.910 3.850 30.717", "Si 1.927 1.941 32.093", "Si 5.776 5.791 32.093", "Si 1.927 5.758 32.093", "Si 5.776 1.908 32.093", "Si 3.851 1.904 33.449", "Si 0.002 5.754 33.448", "Si 3.851 5.795 33.448", "Si 0.002 1.945 33.448", "Ge -0.022 0.000 34.829", "Ge 3.828 3.850 34.829", "Si 3.871 0.000 34.832", "Si 0.022 3.849 34.832", "Ge 1.947 -0.001 36.241", "Ge 5.796 3.849 36.241", "Si 5.756 -0.001 36.242", "Si 1.907 3.849 36.242", "Si 1.925 1.943 37.624", "Si 5.775 5.793 37.624", "Si 1.925 5.755 37.624", "Si 5.775 1.905 37.624", "Si 3.850 1.905 38.979", "Si 0.000 5.754 38.980", "Si 3.850 5.794 38.980", "Si 0.000 1.944 38.980", "Ge -0.022 0.000 40.361", "Ge 3.828 3.849 40.361", "Si 3.869 0.000 40.362", "Si 0.018 3.849 40.363", "Ge 1.946 0.000 41.774", "Ge 5.795 3.850 41.773", "Si 5.754 -0.001 41.772", "Si 1.904 3.850 41.772", "Si 1.923 1.944 43.155", "Si 5.773 5.794 43.155", "Si 1.923 5.755 43.155", "Si 5.773 1.905 43.155", "Si 3.848 1.905 44.511", "Si -0.002 5.756 44.510", "Si 3.848 5.793 44.510", "Si -0.002 1.943 44.511", "Ge -0.023 -0.001 45.893", "Ge 3.827 3.850 45.893", "Si 3.866 -0.001 45.892", "Si 0.017 3.850 45.892", "Ge 1.945 0.000 47.306", "Ge 5.795 3.850 47.306", "Si 5.752 0.000 47.302", "Si 1.901 3.849 47.302", "Si 1.922 1.945 48.687", "Si 5.772 5.795 48.686", "Si 1.922 5.754 48.686", "Si 5.772 1.904 48.686", "Si 3.847 1.909 50.042", "Si -0.003 5.758 50.042", "Si 3.847 5.791 50.042", "Si -0.003 1.941 50.041", "Ge -0.020 0.000 51.430", "Ge 3.830 3.850 51.430", "Si 3.864 0.000 51.417", "Si 0.014 3.850 51.418", "Ge 1.952 0.001 52.843", "Ge 5.801 3.850 52.842", "Si 5.745 0.000 52.828", "Si 1.895 3.850 52.828", "Si 1.921 1.952 54.216", "Si 5.771 5.802 54.217", "Si 1.921 5.748 54.217", "Si 5.771 1.899 54.217"], "doped": ["Si 3.850 1.930 0.689", "Si 0.000 5.779 0.689", "Si 3.850 5.765 0.689", "Si 0.000 1.915 0.689", "Si 0.009 -0.003 2.054", "Si 3.858 3.847 2.054", "Si 3.843 -0.003 2.041", "Si -0.006 3.847 2.041", "Si 1.929 -0.002 3.411", "Si 5.779 3.847 3.411", "Si 5.773 -0.002 3.398", "Si 1.923 3.847 3.399", "Si 1.927 1.925 4.763", "Si 5.776 5.776 4.762", "Si 1.927 5.770 4.763", "Si 5.776 1.919 4.762", "Si 3.852 1.924 6.120", "Si 0.002 5.774 6.120", "Si 3.852 5.772 6.120", "Si 0.002 1.922 6.120", "Si 0.003 -0.002 7.479", "Si 3.854 3.848 7.478", "Si 3.852 -0.002 7.477", "Si 0.001 3.848 7.476", "Si 1.928 -0.001 8.836", "Si 5.778 3.848 8.837", "Si 5.777 -0.001 8.836", "Si 1.927 3.848 8.831", "Si 1.928 1.926 10.191", "Si 5.778 5.773 10.194", "Si 1.928 5.771 10.191", "Si 5.778 1.924 10.194", "Si 3.851 1.926 11.550", "Si 0.005 5.773 11.550", "Si 3.851 5.772 11.550", "Si 0.005 1.926 11.550", "Si 0.008 0.000 12.904", "Si 3.853 3.850 12.911", "Si 3.850 0.000 12.904", "Si 0.005 3.850 12.911", "Si 1.929 0.001 14.269", "Si 5.779 3.851 14.268", "Si 5.779 0.001 14.252", "Si 1.929 3.850 14.273", "Si 1.930 1.924 15.630", "Si 5.780 5.784 15.615", "Si 1.930 5.777 15.630", "Si 5.780 1.918 15.615", "Si 3.863 1.919 16.980", "Si -0.003 5.783 16.981", "Si 3.863 5.784 16.980", "Si -0.003 1.920 16.980", "Si 0.003 0.002 18.351", "Si 3.875 3.852 18.322", "Si 3.858 0.002 18.354", "Si -0.012 3.851 18.324", "Si 1.929 0.003 19.711", "Si 5.780 3.852 19.714", "Si 5.782 0.003 19.720", "Si 1.933 3.852 19.634", "Si 1.931 1.969 21.022", "Si 5.781 5.775 21.083", "Si 1.931 5.736 21.021", "Si 5.780 1.930 21.083", "Si 3.827 1.955 22.411", "Si 0.035 5.743 22.411", "Si 3.827 5.752 22.411", "Si 0.035 1.961 22.411", "Si 0.153 0.003 23.682", "Si 3.847 3.854 23.821", "Si 3.710 0.005 23.698", "Si 0.013 3.852 23.834", "Si 1.923 0.003 25.182", "Si 5.773 3.853 25.194", "Pb 5.790 0.003 25.207", "Si 1.938 3.852 25.201", "Si 1.930 1.925 26.562", "Si 5.781 5.615 26.704", "Si 1.932 5.780 26.561", "Si 5.780 2.089 26.704", "Si 3.825 1.929 27.977", "Si 0.040 5.721 27.977", "Si 3.826 5.772 27.977", "Si 0.038 1.985 27.979", "Ge -0.027 0.002 29.316", "Ge 3.777 3.851 29.381", "Si 3.878 0.001 29.332", "Si 0.073 3.853 29.395", "Ge 1.945 0.000 30.736", "Ge 5.793 3.850 30.737", "Si 5.761 0.001 30.745", "Si 1.909 3.850 30.833", "Si 1.928 1.921 32.158", "Si 5.776 5.793 32.126", "Si 1.926 5.778 32.158", "Si 5.778 1.908 32.126", "Si 3.861 1.897 33.494", "Si -0.006 5.762 33.494", "Si 3.860 5.804 33.494", "Si -0.005 1.936 33.494", "Ge -0.030 -0.001 34.878", "Ge 3.831 3.850 34.863", "Si 3.881 0.000 34.881", "Si 0.021 3.849 34.866", "Ge 1.947 0.000 36.276", "Ge 5.797 3.849 36.275", "Si 5.757 -0.001 36.294", "Si 1.908 3.850 36.272", "Si 1.927 1.945 37.654", "Si 5.776 5.788 37.662", "Si 1.927 5.754 37.654", "Si 5.777 1.909 37.662", "Si 3.850 1.907 39.010", "Si 0.004 5.753 39.010", "Si 3.850 5.791 39.010", "Si 0.004 1.946 39.010", "Ge -0.018 -0.001 40.386", "Ge 3.829 3.849 40.390", "Si 3.871 -0.001 40.388", "Si 0.023 3.849 40.391", "Ge 1.948 -0.001 41.796", "Ge 5.798 3.848 41.797", "Si 5.757 -0.001 41.794", "Si 1.907 3.848 41.799", "Si 1.927 1.942 43.176", "Si 5.777 5.793 43.174", "Si 1.927 5.754 43.176", "Si 5.777 1.904 43.174", "Si 3.852 1.904 44.527", "Si 0.002 5.754 44.527", "Si 3.852 5.792 44.527", "Si 0.002 1.941 44.527", "Ge -0.019 -0.002 45.907", "Ge 3.831 3.848 45.906", "Si 3.871 -0.002 45.906", "Si 0.021 3.848 45.905", "Ge 1.949 -0.002 47.315", "Ge 5.799 3.847 47.315", "Si 5.756 -0.002 47.312", "Si 1.906 3.847 47.311", "Si 1.926 1.943 48.692", "Si 5.776 5.793 48.692", "Si 1.926 5.751 48.692", "Si 5.776 1.902 48.692", "Si 3.851 1.906 50.044", "Si 0.001 5.756 50.044", "Si 3.851 5.788 50.044", "Si 0.001 1.938 50.045", "Ge -0.016 -0.003 51.430", "Ge 3.834 3.847 51.430", "Si 3.867 -0.003 51.417", "Si 0.018 3.847 51.417", "Ge 1.956 -0.003 52.838", "Ge 5.805 3.847 52.838", "Si 5.749 -0.003 52.823", "Si 1.899 3.847 52.823", "Si 1.925 1.949 54.209", "Si 5.774 5.799 54.209", "Si 1.925 5.745 54.209", "Si 5.774 1.895 54.209"]}, "run_times": ["r²SCAN relaxation in our DFT code, 28 runs (160 to 320 atoms): 83 to 327 s each on 16 vCPUs (AMD EPYC, Intel Xeon).", "search of the dopant's sites with the learned potential PET-MAD (160 atoms): 387 s on 16 vCPUs (AMD EPYC).", "r²SCAN single point in our DFT code, 24 runs (2 to 160 atoms): 4 to 609 s each on 16 vCPUs (AMD EPYC, Intel Xeon).", "run in our DFT code that needed a larger machine (160 atoms): 154 s on 16 vCPUs (AMD EPYC).", "HSE06 single point in our DFT code (160 atoms): 221 s on 60 vCPUs (Intel Xeon).", "HSE06 single point in our DFT code, 4 runs (160 atoms): 106 to 158 s each on 32 vCPUs (AMD EPYC).", "HSE06 single point in our DFT code, 5 runs (160 atoms): 102 to 120 s each on 16 vCPUs (AMD EPYC).", "r²SCAN single point in our DFT code (320 atoms): 322 s on 60 vCPUs (Intel Xeon).", "r²SCAN single point in our DFT code, 3 runs (320 atoms): 271 to 387 s each on 32 vCPUs (AMD EPYC).", "r²SCAN band edges of a bulk crystal in our DFT code, 4 runs (2 to 8 atoms): 4 to 18 s each on 16 vCPUs (AMD EPYC).", "HSE06 band edges of a bulk crystal in our DFT code, 2 runs (2 to 8 atoms): 6 to 17 s each on 16 vCPUs (AMD EPYC)."]}